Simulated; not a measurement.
{"fragment": "SiCl3F", "formula": "SiCl3F", "face": "C54-TiSi₂(111)", "about": "Part of a network of reactions for the thermal atomic layer deposition of TiSi2 on itself. The slab was cut from the crystal at rev-vdW-DF2's lattice (a = 4.805, b = 8.267, c = 8.541 Å), and is 6.9 Å thick, with its lowest 42% of atoms held and Si outermost. In rev-vdW-DF2 it had the lowest surface energy of 26 endings of 9 low-index faces that aren't polar, each in its smallest cell, at chemical potentials midway between those of the film's equilibria with its two neighbouring solids. In rev-vdW-DF2's tests of this slab with Cl, CO and an adatom, a finer k-mesh than the energies' moved an energy of adsorption by up to 0.01 eV (1.1%), a wider cell (where the site was the same) by 0.006 eV (0.5%), and more held layers by 0.04 eV (3.5%), where the percentages are of those energies' mean size. The film is taken to be this form of the crystal, though it may grow in another, or be amorphous.", "method": "Plane-wave PAW DFT. rev-vdW-DF2 made the structures and vibrations, from starts that learned potentials proposed, and r²SCAN+rVV10, optB88-vdW and RPBE are single points on those structures. optB88-vdW is close kin to rev-vdW-DF2, so their agreement shows little, and RPBE has no dispersion, so it binds large fragments too weakly. A star marks what is adsorbed. Each fragment is alone in its cell on a clean face, where a film that grows is crowded and rough. Energies are electronic, with no zero-point energy unless they say so. The slab is Ti24Si48, with its lowest 30 atoms held, in a cell of 1.36 nm² by 25 Å, with a dipole correction. Its k-mesh is 2×2 shifted for structures and 3×3 for energies, which are extrapolated from a Gaussian smearing of 0.2 eV. Each energy had a search for lower electronic states. rev-vdW-DF2's also tested for a magnet, and the other methods have spin only where it found one. Free molecules and solids were relaxed in rev-vdW-DF2 too, in cells and meshes of their own, and each method has one cutoff for them and the slab. Atoms count as bonded within 1.22 times the sum of their covalent radii plus 0.1 Å, and hollows of different stacking aren't told apart. Wavenumbers are with the slab held still, so by the reduced mass the stretch of a bond to one of its atoms is too low, by up to about half where that atom is much the lighter.", "search": "The learned potential PET-MAD relaxed 112 starts, which were made by bringing the free molecule down onto the face, so a form that lies behind a barrier isn't among them. It then tried 96 changes to the lowest. Another learned potential relaxed 144 more starts. DFT relaxed 5 of the proposed structures.", "known_errors": ["Against 9 binding energies of H, O and small molecules on Ru, Rh and Ir, derived from measurements, the mean absolute error was 0.33 eV (29% of the mean size) in rev-vdW-DF2, 0.49 (43%) in r²SCAN+rVV10, 0.33 (29%) in optB88-vdW and 0.29 (25%) in RPBE. In rev-vdW-DF2, all of them were too strong. RPBE's error is mostly that of NH₃ and two alkanes, which it binds too weakly or not at all. In rev-vdW-DF2, 7 differences between them of over 0.2 eV (0.61 on average) were 25% off, and 100% had the right sign. So rev-vdW-DF2 missed our pass mark (0.2 eV and 25%, with differences under 50% off and 85% right in sign). Trends between faces are barely tested. No measured case had a halogen, a precursor or a large ligand, or was on Mo or a compound.", "A random 75 early fragments were searched again, about three times as hard and from another seed. In rev-vdW-DF2 that found a state over 0.1 eV lower (3% of a mean formation energy) in 6 of them, by at most 0.8 eV. The larger ones among them had had about 50 to 65 starts on PET-MAD, where later ones have 112."], "adsorption_energy_eV": {"reaction": "SiCl3F(g) → SiCl3F*", "rev-vdW-DF2": -0.37, "r²SCAN+rVV10": -0.37, "optB88-vdW": -0.48, "RPBE": 0.2, "range": "0.68 eV, 192% of their mean size (0.11 eV without RPBE)", "signs": "differ, but only by RPBE's"}, "formation_energy_eV": {"reaction": "HF(g) + SiH4(g) + 3 HCl(g) → SiCl3F* + 4 H2(g)", "rev-vdW-DF2": -4.01, "r²SCAN+rVV10": -4.24, "optB88-vdW": -4.24, "RPBE": -3.01, "range": "1.23 eV, 32% of their mean size (0.23 eV without RPBE)", "signs": "agree"}, "desorption": {"about": "Whole, by detailed balance with an ideal gas, assuming that every collision sticks with no barrier, on 15 sites a nm². It may react sooner. The adsorbate's atoms vibrate harmonically on a rigid slab, with imaginary modes and those under 50 cm⁻¹ raised to that, which understates the entropy of what is loosely bound.", "°C": [200, 300, 400], "rev-vdW-DF2_zero_point_change_on_adsorbing_eV": 0.02, "free_energy_of_adsorption_at_10_Pa_eV": {"rev-vdW-DF2": [0.84, 1.08, 1.31], "r²SCAN+rVV10": [0.84, 1.07, 1.31], "optB88-vdW": [0.73, 0.97, 1.21]}, "log10_rate_constant_per_s": {"rev-vdW-DF2": [12.8, 13.2, 13.6], "r²SCAN+rVV10": [12.7, 13.2, 13.5], "optB88-vdW": [11.6, 12.3, 12.8], "range": [1.2, 0.9, 0.8]}, "unbound_at_this_structure_or_too_weakly_bound_for_a_rate_in": ["RPBE"]}, "in_rev-vdW-DF2": {"bonded": "no bond to the slab", "bonds_to_the_slab_Å": "none, and the nearest contact is 3.86 Å", "own_bonds_Å": {"F1–Si2": 1.59, "Si2–Cl3": 2.03, "Si2–Cl4": 2.03, "Si2–Cl5": 2.03}, "bader_charge_e": -0.05, "bader_charges_e": {"F1": -0.84, "Si2": 3.0, "Cl3": -0.73, "Cl4": -0.74, "Cl5": -0.73}, "work_function_eV": {"clean": 4.68, "with_it": 4.77}, "largest_move_of_a_slab_atom_Å": 0.01, "wavenumbers_cm-1": "9 13 22 32 36 37 154 154 218 261 262 435 598 600 898", "poses_and_their_eV_above_it_on_the_structures_mesh": [["no bond to the slab", 0.0], ["no bond to the slab", 0.06]], "structure_Å": "F1 0.00 0.00 5.27; Si2 -0.07 0.10 3.69; Cl3 -1.72 1.18 3.19; Cl4 -0.20 -1.78 2.93; Cl5 1.61 1.03 3.03"}, "run_times": ["a search for a fragment's poses with the learned potential PET-MAD (77 atoms): 349 s on 16 vCPUs (AMD EPYC).", "relaxations with a learned potential, and not DFT (77 atoms): 19 s on one shared H100.", "rev-vdW-DF2 relaxation of a slab, 6 runs (72 to 77 atoms): 25 to 372 s each on 16 vCPUs (AMD EPYC, Intel Xeon).", "rev-vdW-DF2 single point on a slab, with a search for lower electronic states, 3 runs (72 to 77 atoms): 14 to 278 s each on 16 vCPUs (AMD EPYC).", "r²SCAN+rVV10 single point on a slab, with a search for lower electronic states, 2 runs (72 to 77 atoms): 85 to 187 s each on 16 vCPUs (AMD EPYC).", "optB88-vdW single point on a slab, with a search for lower electronic states, 2 runs (72 to 77 atoms): 27 to 57 s each on 16 vCPUs (AMD EPYC).", "RPBE single point on a slab, with a search for lower electronic states, 2 runs (72 to 77 atoms): 19 to 55 s each on 16 vCPUs (AMD EPYC).", "rev-vdW-DF2 force constants of an adsorbate by finite differences in the DFT code (77 atoms): 336 s on 16 vCPUs (AMD EPYC)."]}